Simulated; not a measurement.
{"material": "amorphous SiO₂/largely crystalline HfO₂ with an oxide layer of 75% Dy and 25% La", "family": "dipole layers between amorphous silica and largely crystalline hafnia", "design": {"dopant": "La", "codopant": "Dy", "share": 75}, "added_cations_1e14_per_cm2": {"Dy": 5.44, "La": 1.81}, "method": "Learned potentials made this structure. NEP89 quenched the two films, and PET-MAD relaxed them, and then, with every mass set to 25 u, melted the middle of the stack at 5000 K, held it at 3200 K for 4.5 ps, cooled it to 1400 K in 9 ps and then to 100 K, and relaxed it. r²SCAN in our DFT code at 500 eV (PAW, Γ point, dipole correction) then relaxed it for up to 12 steps, towards 0.12 eV/Å. Atoms tagged 0 stayed where the potentials put them, and those tagged 2 moved as one body. The undoped stacks' and crystalline oxides' values were calculated beforehand in our DFT code, with the same PAW files. A threshold shift is the vacuum step of a blank, which is the same stack with a layer of HfO₂, less this stack's. The learned potential is poor for open 4f shells, so it melted Y in place of Dy, and only the DFT relaxation tells the two apart. There Dy is trivalent, with its 4f electrons held in the core, so their levels are left out of the gap.", "check_against_measurements": "This method missed its check: for six elements, differences between mean shifts were 0.32 V off, where 0.25 was allowed and predicting no change gives 0.44. That supports a large change's direction, and not its size. The other quantities are unchecked. Measured with Dy alone, in other stacks: about −0.25 V from a 1 nm cap, of which an unknown share reached the interface (Van Elshocht et al., Journal of Vacuum Science and Technology B 27, 209, 2009).", "limits": "There is no silicon channel, gate metal or fixed charge, and the layer was put at the interface by hand. The potentials have no explicit long-range electrostatics. PET-MAD's energies favour large dipoles more than r²SCAN's do, so it probably exaggerates differences between layers. The slab's free faces can set its gap. The melt's height is fixed by an assumed volume for each oxide, which the added thickness mostly repeats.", "note": "This is one small glass. Its step scatters from glass to glass by 0.6 to 1.2 V, depending on the layer, so only the mean of many is a prediction. A state's shares are as our DFT code divides it among the atoms, and another division would give other shares.", "caution": "Some of these results are doubtful; see the notes after them.", "zero_of_the_shifts": "The blank only adds HfO₂ to HfO₂, which should shift nothing, yet its vacuum step lies 0.26 ± 0.05 V from that of the stack with no layer, for an unknown cause. So the zero of these shifts is unsure by about that much, and those from the blank were mostly more negative than the measured ones.", "threshold_shift_of_all_cells_V": {"mean": -0.403, "standard_error": 0.076, "cells": 128, "mean_from_the_stack_with_no_layer": -0.138}, "r2SCAN": {"vacuum_step_hafnia_less_silica_eV": -0.82, "slab_gap_eV": 4.53, "highest_filled_state_shares": {"O": 0.95, "Si": 0.0, "Hf": 0.05, "Dy": 0.0, "La": 0.0}, "lowest_empty_state_shares": {"O": 0.39, "Si": 0.0, "Hf": 0.6, "Dy": 0.0, "La": 0.01}, "threshold_shift_V": -0.146, "largest_force_left_eV_per_angstrom": 0.098, "dopants": {"Dy": {"effective_coordination_number": 5.43, "oxygen_bond_angstrom": 2.261, "share_of_its_oxygens_on_Si": 0.78, "share_of_its_oxygens_on_Hf": 0.33}, "La": {"effective_coordination_number": 5.5, "oxygen_bond_angstrom": 2.458, "share_of_its_oxygens_on_Si": 0.69, "share_of_its_oxygens_on_Hf": 0.62}}, "Si_O_Si_bridges": 37, "oxygens_on_one_Si": 22, "O_O_bonds": 0}, "HSE06_on_that_structure": {"vacuum_step_hafnia_less_silica_eV": -0.907, "slab_gap_eV": 5.617}, "structure_from_the_learned_potentials": {"cell_angstrom": [10.5, 10.5, 29.0], "elements": "O Si Si Si O O O Si O O O O O O O Si O O Si Si O O Si O O Si O O Si O Si O Si O Si O O O Si O O O O O Si Si O O O Si O O O O Si O O Si O O O O O Si O Si O Si Si Si O O O O Hf O O O Hf Hf O Hf O Hf Hf O O Hf O O O O Hf O O O O Hf Hf O O O Hf O O Hf O O O O Hf O Hf Hf O O Hf Hf Hf O O O O O O O O O Hf O O Hf Hf Hf Hf O O O O Hf O O O O Dy Dy O Dy Dy O La O La O O Dy O O O O O O Dy O", "tags": "00010101100101010011101101110001011110000001000010010101011110101100010112121211111222221212111212222222112122211212121121221211112122121122211111111111111111111111", "positions_angstrom": [[7.743, 0.365, 5.489], [9.655, 6.299, 8.108], [7.18, 1.645, 6.364], [9.022, 7.057, 11.116], [1.966, 5.513, 5.691], [2.662, 3.968, 9.543], [10.245, 7.582, 7.323], [2.67, 9.559, 10.272], [9.527, 0.61, 10.253], [6.762, 8.245, 5.294], [7.498, 1.3, 7.942], [0.536, 2.625, 10.729], [8.402, 5.485, 7.457], [3.314, 0.118, 14.368], [0.429, 5.288, 8.029], [10.453, 3.087, 15.013], [3.124, 0.401, 6.715], [3.268, 7.054, 7.453], [9.367, 8.356, 16.428], [3.567, 6.699, 11.03], [7.644, 7.106, 11.869], [9.973, 4.476, 5.737], [5.068, 6.125, 13.471], [5.706, 4.705, 12.997], [5.882, 6.712, 7.282], [10.084, 5.635, 13.571], [4.672, 7.065, 12.208], [7.274, 9.973, 10.02], [1.796, 0.036, 7.585], [5.55, 1.588, 6.164], [4.544, 6.226, 8.04], [2.579, 7.994, 10.821], [3.195, 3.532, 8.132], [9.329, 6.331, 9.668], [5.516, 3.387, 13.983], [6.427, 2.1, 13.617], [8.742, 5.932, 14.343], [1.057, 1.199, 8.48], [6.973, 10.341, 8.491], [4.412, 6.795, 5.155], [4.245, 4.676, 7.658], [9.366, 8.758, 5.303], [4.045, 2.17, 8.24], [4.001, 10.192, 10.942], [7.913, 9.271, 5.884], [8.308, 4.665, 6.06], [7.144, 5.593, 5.256], [2.264, 9.379, 8.631], [2.603, 5.517, 11.645], [2.872, 6.86, 5.876], [5.365, 10.351, 8.133], [4.444, 6.432, 9.663], [7.734, 9.245, 7.532], [0.97, 10.196, 15.275], [6.051, 6.814, 5.67], [1.472, 0.037, 10.842], [7.751, 3.126, 6.034], [8.642, 9.958, 10.952], [1.331, 2.226, 14.672], [8.923, 9.179, 17.817], [2.952, 2.71, 18.943], [1.903, 3.441, 7.12], [10.038, 6.018, 11.948], [0.908, 4.65, 6.597], [5.692, 4.032, 15.51], [2.078, 0.825, 15.22], [0.64, 10.018, 6.614], [0.274, 8.526, 6.123], [4.538, 0.976, 7.282], [0.553, 1.16, 10.074], [1.712, 7.989, 5.485], [8.172, 10.1, 12.479], [8.318, 2.552, 18.407], [2.114, 5.778, 22.024], [9.926, 2.193, 19.621], [10.088, 2.283, 21.817], [8.821, 7.673, 19.898], [2.115, 9.279, 22.027], [2.198, 0.681, 18.54], [4.87, 5.843, 19.63], [4.03, 2.788, 13.604], [10.09, 5.922, 19.715], [3.58, 5.14, 18.256], [3.581, 9.278, 23.424], [6.245, 0.535, 22.322], [7.36, 2.286, 22.025], [4.833, 5.784, 21.84], [6.245, 7.533, 22.322], [0.687, 2.129, 18.065], [4.876, 0.532, 23.797], [1.052, 5.836, 18.273], [7.691, 4.035, 23.841], [10.034, 9.334, 19.693], [3.686, 5.876, 14.307], [2.802, 4.252, 16.044], [7.358, 9.284, 22.027], [3.568, 9.542, 17.938], [3.581, 2.277, 23.424], [8.838, 2.283, 23.405], [10.13, 7.533, 23.772], [7.69, 0.536, 23.84], [10.086, 5.782, 21.817], [3.58, 5.778, 23.422], [4.832, 9.283, 21.841], [0.835, 7.581, 20.136], [7.312, 0.768, 18.361], [2.433, 7.527, 23.84], [8.795, 0.428, 19.782], [2.433, 4.028, 23.84], [4.876, 7.529, 23.797], [1.001, 0.528, 22.305], [5.907, 6.114, 17.811], [2.079, 7.685, 18.223], [1.001, 4.028, 22.302], [2.857, 1.181, 16.601], [2.432, 0.528, 23.845], [1.783, 3.976, 17.748], [8.838, 5.782, 23.404], [4.356, 5.577, 16.354], [6.214, 9.244, 18.189], [10.131, 4.03, 23.773], [8.488, 5.52, 18.628], [10.128, 0.533, 23.773], [4.876, 4.032, 23.798], [3.569, 7.525, 19.616], [4.834, 2.285, 21.841], [6.091, 0.542, 20.189], [6.076, 7.487, 20.145], [4.739, 9.3, 19.65], [5.434, 1.578, 17.982], [2.116, 2.277, 22.026], [7.432, 7.533, 18.449], [1.0, 7.529, 22.302], [8.837, 9.282, 23.405], [4.712, 2.201, 19.73], [7.36, 5.783, 22.025], [8.214, 7.161, 16.583], [0.356, 4.019, 20.075], [7.691, 7.532, 23.839], [6.245, 4.034, 22.323], [10.086, 9.283, 21.817], [3.174, 7.265, 16.532], [0.785, 0.62, 20.195], [3.545, 0.457, 20.036], [4.796, 0.548, 12.809], [4.982, 10.474, 16.339], [9.023, 2.434, 15.104], [7.965, 0.646, 14.446], [2.395, 4.27, 13.751], [5.656, 4.02, 20.131], [8.081, 4.584, 16.584], [8.96, 9.1, 15.046], [1.933, 8.171, 14.738], [0.103, 4.063, 16.296], [9.525, 8.571, 10.83], [7.473, 7.993, 13.849], [5.874, 6.807, 14.691], [5.977, 9.84, 14.239], [0.984, 6.26, 14.04], [7.129, 0.547, 16.41], [1.079, 9.443, 18.371], [0.03, 4.019, 13.606], [0.926, 4.638, 10.353], [0.385, 7.796, 16.492]]}, "structure_after_r2SCAN": {"cell_angstrom": [10.5, 10.5, 29.0], "elements": "O Si Si Si O O O Si O O O O O O O Si O O Si Si O O Si O O Si O O Si O Si O Si O Si O O O Si O O O O O Si Si O O O Si O O O O Si O O Si O O O O O Si O Si O Si Si Si O O O O Hf O O O Hf Hf O Hf O Hf Hf O O Hf O O O O Hf O O O O Hf Hf O O O Hf O O Hf O O O O Hf O Hf Hf O O Hf Hf Hf O O O O O O O O O Hf O O Hf Hf Hf Hf O O O O Hf O O O O Dy Dy O Dy Dy O La O La O O Dy O O O O O O Dy O", "tags": "00010101100101010011101101110001011110000001000010010101011110101100010112121211111222221212111212222222112122211212121121221211112122121122211111111111111111111111", "positions_angstrom": [[7.743, 0.365, 5.489], [9.655, 6.299, 8.108], [7.18, 1.645, 6.364], [9.094, 7.176, 11.046], [1.966, 5.513, 5.691], [2.664, 3.989, 9.535], [10.245, 7.582, 7.323], [2.681, 9.627, 10.252], [9.516, 0.709, 10.144], [6.762, 8.245, 5.294], [7.498, 1.3, 7.942], [0.575, 2.656, 10.722], [8.402, 5.485, 7.457], [3.531, 0.339, 14.125], [0.429, 5.288, 8.029], [10.667, 3.295, 14.744], [3.124, 0.401, 6.715], [3.268, 7.054, 7.453], [9.599, 8.69, 16.174], [3.638, 6.81, 10.987], [7.764, 7.25, 11.875], [9.973, 4.476, 5.737], [5.298, 6.302, 13.268], [5.911, 4.894, 12.737], [5.882, 6.712, 7.282], [10.325, 5.833, 13.448], [4.805, 7.261, 12.06], [7.258, 10.016, 10.023], [1.796, 0.036, 7.585], [5.55, 1.588, 6.164], [4.544, 6.226, 8.04], [2.617, 8.08, 10.834], [3.195, 3.532, 8.132], [9.3, 6.32, 9.656], [5.743, 3.569, 13.718], [6.657, 2.298, 13.3], [8.973, 6.04, 14.228], [1.057, 1.199, 8.48], [6.973, 10.341, 8.491], [4.412, 6.795, 5.155], [4.245, 4.676, 7.658], [9.366, 8.758, 5.303], [4.045, 2.17, 8.24], [4.016, 10.307, 10.84], [7.913, 9.271, 5.884], [8.308, 4.665, 6.06], [7.144, 5.593, 5.256], [2.264, 9.379, 8.631], [2.717, 5.6, 11.577], [2.872, 6.86, 5.876], [5.365, 10.351, 8.133], [4.489, 6.494, 9.631], [7.734, 9.245, 7.532], [1.241, 10.398, 15.119], [6.051, 6.814, 5.67], [1.45, 0.059, 10.828], [7.751, 3.126, 6.034], [8.692, 10.022, 10.841], [1.52, 2.399, 14.405], [9.141, 9.494, 17.555], [3.142, 2.977, 18.688], [1.903, 3.441, 7.12], [10.241, 6.305, 11.863], [0.908, 4.65, 6.597], [5.933, 4.205, 15.238], [2.315, 1.047, 14.988], [0.64, 10.018, 6.614], [0.274, 8.526, 6.123], [4.538, 0.976, 7.282], [0.563, 1.204, 10.057], [1.712, 7.989, 5.485], [8.318, 10.154, 12.375], [8.525, 2.856, 18.12], [2.297, 6.076, 21.726], [10.132, 2.483, 19.325], [10.27, 2.58, 21.519], [9.023, 7.97, 19.61], [2.298, 9.576, 21.729], [2.405, 0.955, 18.261], [5.081, 6.13, 19.342], [4.257, 2.953, 13.374], [10.301, 6.223, 19.408], [3.794, 5.399, 18.013], [3.763, 9.575, 23.126], [6.428, 0.832, 22.024], [7.543, 2.583, 21.727], [5.015, 6.081, 21.542], [6.428, 7.83, 22.025], [0.881, 2.389, 17.767], [5.058, 0.829, 23.499], [1.278, 6.106, 17.996], [7.874, 4.332, 23.543], [10.235, 9.632, 19.406], [3.914, 6.041, 14.09], [3.064, 4.447, 15.826], [7.54, 9.582, 21.73], [3.767, 9.816, 17.653], [3.763, 2.574, 23.126], [9.02, 2.58, 23.107], [10.312, 7.83, 23.474], [7.872, 0.833, 23.542], [10.268, 6.079, 21.519], [3.762, 6.075, 23.124], [5.015, 9.58, 21.543], [1.034, 7.87, 19.84], [7.521, 1.068, 18.091], [2.615, 7.824, 23.543], [8.996, 0.728, 19.502], [2.615, 4.325, 23.542], [5.058, 7.826, 23.5], [1.183, 0.825, 22.007], [6.127, 6.384, 17.531], [2.276, 7.967, 17.934], [1.183, 4.325, 22.004], [3.103, 1.477, 16.335], [2.615, 0.825, 23.547], [1.993, 4.241, 17.492], [9.02, 6.079, 23.107], [4.583, 5.824, 16.109], [6.409, 9.545, 17.892], [10.314, 4.327, 23.475], [8.727, 5.881, 18.26], [10.311, 0.83, 23.475], [5.058, 4.329, 23.501], [3.779, 7.807, 19.319], [5.016, 2.582, 21.544], [6.294, 0.843, 19.894], [6.29, 7.784, 19.845], [4.937, 9.577, 19.354], [5.641, 1.882, 17.693], [2.298, 2.574, 21.729], [7.639, 7.825, 18.154], [1.182, 7.826, 22.005], [9.019, 9.58, 23.107], [4.912, 2.494, 19.439], [7.542, 6.08, 21.728], [8.332, 7.589, 16.211], [0.543, 4.31, 19.77], [7.873, 7.83, 23.541], [6.428, 4.331, 22.025], [10.268, 9.58, 21.519], [3.394, 7.503, 16.265], [0.984, 0.916, 19.906], [3.754, 0.736, 19.748], [5.007, 0.73, 12.588], [5.192, 10.759, 16.1], [9.214, 2.708, 14.825], [8.18, 0.905, 14.203], [2.622, 4.426, 13.609], [5.867, 4.307, 19.848], [8.256, 4.825, 16.276], [9.266, 9.442, 14.786], [2.162, 8.405, 14.46], [0.365, 4.293, 15.992], [9.565, 8.657, 10.596], [7.662, 8.233, 13.837], [6.076, 6.942, 14.534], [6.165, 10.047, 14.07], [1.208, 6.435, 13.958], [7.348, 0.842, 16.143], [1.291, 9.728, 18.107], [0.278, 4.22, 13.319], [0.956, 4.677, 10.4], [0.575, 8.05, 16.28]]}, "notes_on_the_results": {"known_limit": "Where our DFT code holds a lanthanide's 4f shell in the core, it uses pslibrary's PAW files with an added f projector. That projector was set by agreement with VASP, so a repeat in VASP isn't wholly independent. "}, "run_times": ["melt and quench of 2 cells with the learned potential PET-MAD, 64 runs (164 atoms): 2,496 to 7,906 s each on 4 vCPUs (AMD EPYC, Intel Xeon).", "r²SCAN relaxation in our DFT code, 128 runs (164 atoms): 144 to 1,318 s each on 16 vCPUs (AMD EPYC, Intel Xeon).", "HSE06 single point in our DFT code, 4 runs (164 atoms): 440 to 667 s each on 16 vCPUs (AMD EPYC)."]}